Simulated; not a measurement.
{"formula": "BN", "space_group": "P6_3/mmc", "property": "a dopant's or impurity's charge states, levels and formation energy", "of": {"defect": "interstitial Mg"}, "series": ["Guests between the atoms in BN (P6_3/mmc)", "Mg between the atoms in different crystals"], "results": {"r²SCAN+rVV10": {"method": {"name": "r²SCAN+rVV10 supercell at one k-point, searched from several starting structures in PBEsol, corrected for its size, and set against HSE06's band edges, with the energies of the states that are stable or nearly so from a larger supercell of 200 atoms", "program": "VASP 6.6.1 for the supercells and the alignment of the band edges, and our DFT code for the host's permittivities, gap in HSE06 and competing phases, with our own scripts for the search, the relaxations and the size correction", "known_error": "As it's run here, against 10 measured levels of interstitials (all in Si or Ge), this method was 0.08 eV off on average, or 7% of the gap (18% at worst), where guessing mid-gap is 27% off. Any that it didn't find in the gap (2) count as at its edge. That passed our mark. The tests of the method as it's run here weren't blind: the calculation, and our rules for which values count, were refined after results on those cases had been seen, though nothing was fitted to them. Formation energies were checked only for 8 interstitial 3d metals in Si, and were 0.43 eV (16%) from measured ones on average, and mostly too low.", "formation_energies": "They are VASP's, all shifted by under 0.01 eV, which is our DFT code's difference from it on single points at a charge of +2, each with its own elements. That is because VASP's PAW files here are lighter."}, "values": {"host_band_gap_in_HSE06_eV": 5.51, "stable_charges": [2, 1], "further_charges_may_be_stable": true, "transition_levels": [{"charges": "+2/+1", "above_valence_band_eV": 3.78, "below_conduction_band_eV": 1.73}], "formation_energy_with_fermi_level_at_valence_band_top_eV": {"+2": -2.79, "+1": 0.99}, "formation_energy_with_fermi_level_in_mid_gap_eV": 2.73, "growth_for_these_energies": {"favours_the_defect": "most", "chemical_potentials_from_elements_at_0_K_eV": {"Mg": 0.0}, "in_equilibrium_with": ["elemental Mg"]}, "unpaired_electrons": {"+2": 0, "+1": 1}}, "bader_charges": {"method": "Bader's partition of r²SCAN+rVV10's density in our DFT code, on VASP's structures and spins, in units of e. They are usually much smaller than formal charges.", "by_the_cell's_charge": {"+2": {"guest": 1.73, "nearest_neighbours": [{"element": "B", "count": 6, "mean_charge": 2.29, "in_the_perfect_crystal": 2.31}, {"element": "N", "count": 6, "mean_charge": -2.34, "in_the_perfect_crystal": -2.31}]}, "+1": {"guest": 1.65, "nearest_neighbours": [{"element": "B", "count": 6, "mean_charge": 2.19, "in_the_perfect_crystal": 2.31}, {"element": "N", "count": 6, "mean_charge": -2.34, "in_the_perfect_crystal": -2.31}]}, "−1": {"guest": 1.63, "nearest_neighbours": [{"element": "B", "count": 2, "mean_charge": 1.54, "in_the_perfect_crystal": 2.31}, {"element": "N", "count": 4, "mean_charge": -2.34, "in_the_perfect_crystal": -2.31}]}}}, "second_code": {"method": "Our DFT code repeated the stable states in r²SCAN+rVV10 as single points on VASP's structures and spins, with its own PAW files and its own energies of the elements. It then searched each for a lower electronic state, with the spin free and the atoms held. The structures, the band edges, any change in a larger supercell and any hydrogen-like estimate are taken from the first calculation, so those aren't checked.", "levels_above_valence_band": {"(+2/+1)": {"VASP_eV": 3.78, "dft_eV": 3.81, "difference_as_percent_of_the_gap": 0.5}}, "formation_energy_from_the_elements_in_mid_gap": {"VASP_eV": 2.73, "dft_eV": 2.73, "difference_as_percent": 0.0}, "search_by_charge": {"+2": "It found no state more than 0.05 eV lower.", "+1": "It found no state more than 0.05 eV lower.", "−1": "It found no state more than 0.05 eV lower."}}, "g0w0": {"method": "Our DFT code ran G₀W₀ from r²SCAN, without spin–orbit coupling, on the host's own cell, with a k-mesh of 6×6×2, and on the defect's closed shells, with the supercell's 96 sites and one k-point. A closed shell's quasiparticle gives the level with the atoms held, and our own code corrects that for the cell's size, taking its charge as a point. VASP's energy of the relaxation that follows is added where an electron leaves, and subtracted where one arrives. A level that takes several electrons at once is the mean of its steps. These levels weren't converged in the cell's size or checked against measurements, and a d or f level can depend strongly on the functional from which G₀W₀ starts.", "host's_gap_eV": 6.34, "levels": {"(+2/+1)": {"r²SCAN+rVV10's_level_as_percent_of_HSE06's_gap": 69, "G₀W₀'s_level_above_its_valence_band_eV": 4.27, "as_percent_of_its_gap": 67, "steps": [{"from_charge": 2, "to_charge": 1, "G₀W₀'s_level_with_the_atoms_held_eV": 4.66, "r²SCAN+rVV10's_relaxation_energy_eV": 0.38, "change_in_a_larger_supercell_eV": -0.01}]}}}}, "HSE06": {"method": {"name": "HSE06 supercell at one k-point, with the atoms relaxed from where r²SCAN+rVV10 left them after a search in PBEsol, and corrected for its size, with r²SCAN+rVV10's changes of energy in a larger supercell of 200 atoms", "program": "Our DFT code, after the semilocal runs in VASP 6.6.1, with our own scripts for the search, the relaxations and the size correction", "known_error": "As it's run here, against 9 measured levels of interstitials (all in Si or Ge), this method was 0.13 eV off on average, or 12% of the gap (28% at worst), where guessing mid-gap is 26% off. Any that it didn't find in the gap (2) count as at its edge. That missed our pass mark, since it lacked over a fifth of the levels. It gave no value for 1 more. The tests of the method as it's run here weren't blind: the calculation, and our rules for which values count, were refined after results on those cases had been seen, though nothing was fitted to them."}, "values": {"host_band_gap_eV": 5.51, "stable_charges": [2, 1, 0], "further_charges_may_be_stable": true, "transition_levels": [{"charges": "+2/+1", "above_valence_band_eV": 3.88, "below_conduction_band_eV": 1.64}, {"charges": "+1/0", "above_valence_band_eV": 4.41, "below_conduction_band_eV": 1.11}], "capture_of_a_carrier": {"charge_before": 1, "captures": "hole", "zero_phonon_line_eV": 3.88, "relaxation_energy_eV": 1.16, "mean_phonon_energy_meV": 105, "huang_rhys_factor": 11.0, "classical_barrier_to_nonradiative_capture_eV": 1.59, "emission_peak_if_radiative_eV": 2.72, "emission_width_at_300_K_eV": 0.84}}}, "DD-RSH-CAM": {"method": {"name": "DD-RSH-CAM supercell at one k-point, with the atoms relaxed from where r²SCAN+rVV10 left them after a search in PBEsol, and corrected for its size, with r²SCAN+rVV10's changes of energy in a larger supercell of 200 atoms", "program": "Our DFT code, after the semilocal runs in VASP 6.6.1, with our own scripts for the search, the relaxations and the size correction", "known_error": "As it's run here, against 9 measured levels of interstitials (all in Si or Ge), this method was 0.23 eV off on average, or 20% of the gap (54% at worst), and mostly too high, where guessing mid-gap is 26% off. Any that it didn't find in the gap (2) count as at its edge. That missed our pass mark, since it lacked over a fifth of the levels. It gave no value for 1 more. The tests of the method as it's run here weren't blind: the calculation, and our rules for which values count, were refined after results on those cases had been seen, though nothing was fitted to them."}, "values": {"host_band_gap_eV": 6.73, "stable_charges": [2, 1, 0], "further_charges_may_be_stable": true, "transition_levels": [{"charges": "+2/+1", "above_valence_band_eV": 4.65, "below_conduction_band_eV": 2.08}, {"charges": "+1/0", "above_valence_band_eV": 5.15, "below_conduction_band_eV": 1.58}]}}}, "formation_energy_from_the_elements_in_mid_gap": {"about": "The guest comes from its element at 0 K, and any atom that it replaces returns to its own, so no compound limits their chemical potentials. The Fermi level is in the middle of HSE06's gap, and each method has its own lowest charge there. The elements have r²SCAN's structures and magnetic orders in each method, but for weak moments and moves worth under 0.05 eV, and any change that r²SCAN found in a larger supercell is added in each. Unless it's noted otherwise, the r²SCAN and rev-vdW-DF2 values are VASP's, shifted by our DFT code's difference from it on single points in r²SCAN. The HSE06 value comes from the same code and supercells as its levels, with no dispersion forces. The rev-vdW-DF2 value comes from single points in VASP on r²SCAN's structures and spins, at each charge within 0.5 eV of the lowest in r²SCAN. HSE06's and rev-vdW-DF2's formation energies haven't been checked against measurements.", "r²SCAN+rVV10": {"program": "VASP, shifted towards our DFT code", "charge": 2, "energy_eV": 2.73}, "HSE06": {"program": "our DFT code", "charge": 2, "energy_eV": 3.02, "by_charge_with_fermi_level_at_valence_band_top_eV": {"+2": -2.49, "+1": 1.39, "0": 5.79}}, "rev-vdW-DF2": {"program": "VASP, shifted towards our DFT code", "charge": 2, "energy_eV": 2.89}, "agreement": {"on_the_sign": "they agree", "spread_eV": 0.29, "spread_as_percent_of_the_mean_size": 10}}, "explaining_quantities": {"about": "These are for the first supercell, and the charges that came out stable, except those whose energy is only an estimate. Each functional relaxes from the last one's structure, and stops once it's predicted to gain under 8 meV more (16 in r²SCAN, after its first step), so distances may be a few hundredths of an Å off its own minimum, or still the last one's. One k-point can split bonds that should be equal, by as much as 6% for a soft centre in a narrow gap, and so a splitting of that size doesn't show a real distortion. A guest's move off its site may be false too. Orbitals are Kohn–Sham ones at the supercell's one k-point, which misses the band edges, and count from that functional's own valence-band top with no correction for the cell's charge, so they aren't transition levels. The nearest atoms needn't all be bonded.", "host_band_edges_on_r²SCAN+rVV10's_structure_with_the_mean_potentials_aligned": {"r²SCAN+rVV10": {"valence_band_top_eV": 0.0, "conduction_band_bottom_eV": 4.76}, "HSE06": {"valence_band_top_eV": -0.55, "conduction_band_bottom_eV": 4.96}}, "host_static_permittivity_in_r²SCAN_principal_values": [3.2, 6.3, 6.3], "r²SCAN+rVV10": {"moments_and_shares": "within VASP's atomic spheres", "by_charge": {"+2": {"no_atom_moved_in_this_functional": true, "nearest_atoms_Å": {"N": [2.25, 2.25, 2.25, 2.25, 2.26, 2.26], "B": [2.39, 2.39, 2.39, 2.39, 2.39, 2.39]}, "largest_move_of_a_host_atom_Å": 0.26, "the_cell's_moment_μB": 0, "highest_filled_orbital": {"eV": -0.22, "percent_on_the_guest": 0}, "lowest_empty_orbital": {"eV": 4.47, "percent_on_the_guest": 2}}, "+1": {"nearest_atoms_Å": {"B": [2.22, 2.41, 2.43, 2.44, 2.46, 2.47], "N": [2.26, 2.27, 2.3, 2.37, 2.44, 2.45]}, "largest_move_of_a_host_atom_Å": 0.35, "the_cell's_moment_μB": 1, "moment_on_the_guest_μB": 0.09, "highest_filled_orbital": {"eV": 3.34, "percent_on_the_guest": 16}, "lowest_empty_orbital": {"eV": 4.62, "percent_on_the_guest": 2}}, "-1": {"is_settled": false, "nearest_atoms_Å": {"N": [2.07, 2.15, 2.19, 2.21], "B": [2.28, 2.32]}, "largest_move_of_a_host_atom_Å": 0.99, "the_cell's_moment_μB": 1, "moment_on_the_guest_μB": 0.08, "highest_filled_orbital": {"eV": 3.25, "percent_on_the_guest": 14}, "lowest_empty_orbital": {"eV": 4.74, "percent_on_the_guest": 15}}}}, "HSE06": {"moments_and_shares": "Hirshfeld's and Voronoi's, in our DFT code", "by_charge": {"+2": {"nearest_atoms_Å": {"N": [2.24, 2.24, 2.24, 2.24, 2.24, 2.24], "B": [2.37, 2.37, 2.37, 2.37, 2.38, 2.38]}, "largest_move_of_a_host_atom_Å": 0.23, "the_cell's_moment_μB": 0, "highest_filled_orbital": {"eV": -0.21, "percent_on_the_guest": 0}, "lowest_empty_orbital": {"eV": 5.24, "percent_on_the_guest": 3}}, "+1": {"nearest_atoms_Å": {"B": [2.22, 2.39, 2.42, 2.42, 2.43, 2.44], "N": [2.25, 2.26, 2.29, 2.34, 2.39, 2.4]}, "largest_move_of_a_host_atom_Å": 0.32, "the_cell's_moment_μB": 1, "moment_on_the_guest_μB": 0.17, "highest_filled_orbital": {"eV": 3.86, "percent_on_the_guest": 17}, "lowest_empty_orbital": {"eV": 5.38, "percent_on_the_guest": 4}}, "0": {"nearest_atoms_Å": {"B": [2.13, 2.28, 2.64, 2.65], "N": [2.15, 2.17, 2.17, 2.17]}, "largest_move_of_a_host_atom_Å": 0.72, "the_cell's_moment_μB": 0, "moment_on_the_guest_μB": -0.13, "highest_filled_orbital": {"eV": 3.62, "percent_on_the_guest": 19}, "lowest_empty_orbital": {"eV": 5.59, "percent_on_the_guest": 9}}, "-1": {"is_settled": false, "nearest_atoms_Å": {"N": [2.07, 2.13, 2.17, 2.18], "B": [2.27, 2.32]}, "largest_move_of_a_host_atom_Å": 0.99, "the_cell's_moment_μB": 1, "moment_on_the_guest_μB": 0.19, "highest_filled_orbital": {"eV": 3.62, "percent_on_the_guest": 18}, "lowest_empty_orbital": {"eV": 5.55, "percent_on_the_guest": 13}}}}, "DD-RSH-CAM": {"moments_and_shares": "Hirshfeld's and Voronoi's, in our DFT code", "by_charge": {"+2": {"nearest_atoms_Å": {"N": [2.23, 2.23, 2.23, 2.23, 2.23, 2.23], "B": [2.36, 2.36, 2.37, 2.37, 2.37, 2.37]}, "largest_move_of_a_host_atom_Å": 0.22, "the_cell's_moment_μB": 0, "highest_filled_orbital": {"eV": -0.21, "percent_on_the_guest": 0}, "lowest_empty_orbital": {"eV": 6.47, "percent_on_the_guest": 3}}, "+1": {"nearest_atoms_Å": {"B": [2.18, 2.39, 2.41, 2.42, 2.43, 2.43], "N": [2.24, 2.26, 2.27, 2.32, 2.35, 2.38]}, "largest_move_of_a_host_atom_Å": 0.31, "the_cell's_moment_μB": 1, "moment_on_the_guest_μB": 0.17, "highest_filled_orbital": {"eV": 3.96, "percent_on_the_guest": 16}, "lowest_empty_orbital": {"eV": 6.63, "percent_on_the_guest": 4}}, "0": {"nearest_atoms_Å": {"B": [2.12, 2.27, 2.63, 2.64], "N": [2.13, 2.15, 2.15, 2.16]}, "largest_move_of_a_host_atom_Å": 0.7, "the_cell's_moment_μB": 0, "moment_on_the_guest_μB": -0.14, "highest_filled_orbital": {"eV": 3.87, "percent_on_the_guest": 19}, "lowest_empty_orbital": {"eV": 6.82, "percent_on_the_guest": 9}}, "-1": {"is_settled": false, "nearest_atoms_Å": {"N": [2.06, 2.12, 2.15, 2.17], "B": [2.25, 2.32]}, "largest_move_of_a_host_atom_Å": 0.98, "the_cell's_moment_μB": 1, "moment_on_the_guest_μB": 0.19, "highest_filled_orbital": {"eV": 3.83, "percent_on_the_guest": 18}, "lowest_empty_orbital": {"eV": 6.75, "percent_on_the_guest": 14}}, "-2": {"is_settled": false, "nearest_atoms_Å": {"N": [2.1, 2.15, 2.22, 2.37], "B": [2.2, 2.28]}, "largest_move_of_a_host_atom_Å": 1.02, "the_cell's_moment_μB": 0, "highest_filled_orbital": {"eV": 4.33, "percent_on_the_guest": 20}, "lowest_empty_orbital": {"eV": 6.94, "percent_on_the_guest": 1}}}}}, "structure": {"host": {"relaxed_in": "r²SCAN+rVV10", "relaxed_by": "our DFT code", "cell": {"a": 2.501, "c": 6.529}, "sites": [["B", "2c", "1/3", "2/3", 0.25], ["N", "2d", "1/3", "2/3", 0.75]], "starting_structure": "a measured one from the Crystallography Open Database"}, "defect_in_r²SCAN+rVV10": {"supercell_vectors_Å": [[3.751, -6.497, 6.529], [-7.502, 0.0, 6.529], [-5.001, -8.662, 0.0]], "the_16_nearest_atoms_from_the_guest_by_charge_Å": {"+2": [["N", 1.24, -0.72, -1.74], ["N", -1.24, 0.72, 1.74], ["N", 0.0, 1.44, -1.74], ["N", 0.0, -1.44, 1.74], ["N", 1.24, 0.71, 1.74], ["N", -1.25, -0.72, -1.74], ["B", 1.28, 0.74, -1.87], ["B", 1.28, -0.75, 1.87], ["B", 0.0, -1.48, -1.87], ["B", -1.29, 0.74, -1.87], ["B", 0.0, 1.48, 1.88], ["B", -1.28, -0.74, 1.87], ["B", -2.52, 1.45, 1.68], ["B", 2.52, -1.45, -1.69], ["B", 0.0, -2.91, 1.69], ["B", 2.52, 1.45, 1.7]], "+1": [["B", -0.04, -1.46, -1.68], ["N", -0.03, 1.43, -1.74], ["N", 1.2, 0.71, 1.79], ["N", -1.28, 0.71, 1.77], ["N", 1.24, -0.7, -1.89], ["B", -0.04, 1.47, 1.9], ["B", 1.26, 0.73, -1.95], ["N", -1.3, -0.7, -1.94], ["B", 1.24, -0.75, 1.96], ["N", -0.03, -1.45, 1.97], ["B", -1.31, -0.75, 1.94], ["B", -1.32, 0.73, -1.95], ["B", 2.48, 1.45, 1.71], ["B", -0.03, 2.9, -1.69], ["B", 2.49, -1.44, -1.77], ["B", -2.55, 1.45, 1.68]], "-1, not settled": [["N", 1.46, -1.0, 1.07], ["N", 0.25, 1.14, 1.8], ["N", -1.0, -1.02, 1.66], ["N", 0.22, -0.31, -2.17], ["B", 0.45, -0.43, 2.19], ["B", 0.19, 1.2, -1.97], ["B", -1.04, -1.03, -2.23], ["B", -1.01, 1.87, 1.67], ["B", -2.27, -0.3, 1.61], ["B", 1.48, -1.03, -2.15], ["B", 1.46, 1.88, 1.51], ["B", 2.71, -0.29, 1.17], ["B", -1.04, -2.45, 1.43], ["N", -2.28, 1.15, 1.62], ["B", 1.46, -2.45, 1.14], ["N", -2.28, -0.29, -2.15]]}}}, "notes": {"on all the methods": ["Charges from +2 to −2 were calculated, in a supercell of 96 atoms whose images lie 9.9 Å apart. There, at one mean-value k-point, away from Γ, VASP relaxed 62 defect structures with PBEsol, and then, with r²SCAN+rVV10, the best at each charge that the defect held. A relaxation stops, often at its first step in the second functional, once it is predicted to gain under 4 meV more in the first or 8 meV in the second (16 after its first step), and that gain is counted. One that runs out of steps may have up to 50 meV left. The size correction (after Kumagai and Oba) uses a static permittivity of 3.2 to 6.3 by axis. Of the structures in PBEsol, 40 began from random places, at charges of +2, +1, 0 and −1. Where PBEsol left other forms near the best there, the lowest few were relaxed in r²SCAN+rVV10 too. Last, one in PBEsol began from the best structure of a nearby charge. That stage, with its finds carried to nearby charges, lowered the first supercell's own state by 0.14 eV at +1, 0.20 eV at 0, 1.03 eV at −1 and 1.48 eV at −2.", "Only its likeliest places and some random ones were calculated, so a lower one may have been missed.", "A guest that takes a host atom's site, and leaves that atom between the others, can count as this defect too, but the search often misses such forms. The values aren't compared with those of the two as separate defects, which may cost less.", "Only the nearest neighbours are listed, so longer bonds may be left out.", "Every value leaves out spin–orbit coupling, which in r²SCAN+rVV10 hardly changes the host's gap.", "The host was relaxed with its symmetry kept. On a coarser k-mesh that both codes took, VASP's gap with the supercell's PAW files differs from our DFT code's in HSE06 by −0.008 eV (−0.1%), and in DD-RSH-CAM by −0.008 eV (−0.1%).", "DD-RSH-CAM's share of exact exchange comes from the electronic permittivity in r²SCAN, and wasn't made self-consistent. Fitted to the screening in the random-phase approximation on r²SCAN's bands, its inverse range is 1.42 Å⁻¹.", "The search can still miss a lower structure. In 91 settled defects of a random sample, twelve further random starting structures at each charge that they held lowered the least energy at some Fermi level by over 0.1 eV in 11, in r²SCAN's first supercell. The median of those falls was 0.4 eV (17% of the gap), and the largest 1.9 eV. Counting unstable charges too, 27 of 424 states fell by over 0.1 eV. This record's values include no such further random structures.", "At a charge of +1 and 0, the stage with random starts replaced the search's earlier state, for a gain of under 0.5 eV. That earlier state didn't go on to any larger supercell or hybrid, where it could be the lower. ", "To scale any error here, 0.1 eV is 1.8% of this crystal's gap in HSE06. The tests and other runs of ours that the methods' notes cite mostly used earlier builds of the programs."], "on r²SCAN+rVV10": ["Aligned by the mean electrostatic potential, HSE06's valence-band top lies 0.55 eV below r²SCAN+rVV10's, and its conduction-band bottom 0.21 eV above r²SCAN+rVV10's, whose gap is 4.76 eV with the supercell's settings. Unless it is said below, a deep level stays put while those edges move, so its depth changes by that edge's shift.", "With r²SCAN+rVV10, VASP also relaxed the states that are stable or nearly so in a larger supercell, of 200 atoms whose images lie 12.5 Å apart, and corrected them likewise. That changed their energies by −0.01 eV at +2, −0.02 eV at +1, −0.03 eV at 0, −0.18 eV at −1 and −0.42 eV at −2. The results include those changes, while the structures and the relaxation that follows a capture are the first cell's. Any other charge takes the change of the nearest one that was repeated. Counting from the valence-band top, the first cell alone gave (+2/+1) at 3.79 eV; (+1/0) at 4.37 eV; (0/−1) at 4.45 eV. Not all of that is settled.", "At a charge of +2, it has 6 N at 2.25 Å and 6 B at 2.39 Å. At a charge of +1, with one unpaired electron and 54% of the atoms' spin on one B and one Mg, it has 6 B at 2.22 to 2.47 Å and 6 N at 2.26 to 2.45 Å. At a charge of −1, with one unpaired electron and 52% of the atoms' spin on one B and one Mg, it has 4 N at 2.07 to 2.21 Å and 2 B at 2.28 to 2.32 Å, and one B atom has moved 1.0 Å away from it.", "Of that relaxation, 0.14 eV is the correction for the cell's size, mostly for the ions' polarisation beyond it. The motion and its forces are only those within the cell. By the forces that set off that motion, the phonons' mean energy is 99 meV, and so the Huang–Rhys factor is 14. That makes the band 0.86 eV wide at half its height in the cold, and 0.88 eV at 300 K. The two states' parabolas cross 1.1 eV up, which is the classical barrier to capture without light. Any error in HSE06's gap passes into these energies. Stiff modes rule the phonons' mean energy, so the Huang–Rhys factor is a lower bound. In our tests of an earlier version of this method in GaN, emission peaks were 0.15 to 0.9 eV too low, or 4 to 26% of its gap.", "Each layer's mean position in its plane was held, since in a supercell one defect can make whole layers slide, as it couldn't in a large crystal. At a charge of −1 the defect has more electrons than its kind usually holds. The extra electrons may be trapped on the host's atoms beside it, and no run shows whether they would be lower if trapped far away.", "A charge more negative than 0 would be unusual for this defect, and isn't counted. Whether a charge more negative than +1 is stable isn't known, since that turns on an energy that this method can't give.", "These numbers aren't settled, and are only for information. With the Fermi level at the valence-band top, the formation energy came out at 5.36 eV at a charge of 0, 9.65 eV at −1 and 15.19 eV at −2. Counted from the valence-band top, the runs put the level (+1/−1) at 4.33 eV.", "The size correction reaches 1.9 eV in the first supercell, so the energy at a charge of +2 is less sure. HSE06 often makes so wide a gap too narrow, by a few tenths of an eV or, in the widest, by over 2 eV, so levels may lie further from one edge or both than is given, and one just inside the true gap may be missed. The edges' error also passes into the formation energies of charged states, and of those with a shallow or localised carrier.", "The chemical potentials rest on energies at 0 K in r²SCAN+rVV10, by our DFT code, of the elements, the host and any competing phases, each relaxed within its symmetry and searched for lower magnetic states in small cells. Those phases were picked from lists of known and predicted crystals by earlier calculations and learned potentials' estimates, so one may have been missed. Unmeasured cells that seem to be only the host with a little of the guest weren't counted."], "on HSE06": ["Our DFT code then relaxed the perfect cell and seven of the defect's structures in HSE06, on the same lattice but without dispersion forces. The perfect cell's atoms hardly moved. The valence-band top is the perfect cell's highest level, moved by HSE06's step from its k-point to the true top, and the gap of 5.5 eV is HSE06's by our DFT code.", "The study in r²SCAN has these doubts. A charge more negative than 0 would be unusual for this defect, and isn't counted. Whether a charge more negative than +1 is stable isn't known, since that turns on an energy that this method can't give. The hybrid started only from its structures, so a level beside a charge of −1 isn't settled here either.", "At each structure's end our DFT code searched for a lower electronic state, with the net spin free. The atoms were held in that search, so it can miss a state that is lower only once they have moved. At a charge of 0 the state that counts is that search's, with opposed moments and no net spin, and lies 0.11 eV below the state with two unpaired electrons from which the search began, which is part of its gain on relaxing.", "With r²SCAN+rVV10, VASP also relaxed the states that are stable or nearly so in a larger supercell, of 200 atoms whose images lie 12.5 Å apart, and corrected them likewise. That changed their energies by −0.01 eV at +2, −0.02 eV at +1, −0.03 eV at 0, −0.18 eV at −1 and −0.42 eV at −2. HSE06 wasn't run in that cell, and its energies at those charges are given the same changes. Any other charge takes the change of the nearest one that was repeated.", "As the Fermi level rises through the gap, the defect's charge seems to go from +2 to +1, then 0, then −1. (+2/+1) lies 3.88 eV above the valence-band top and 1.64 eV below the conduction-band bottom. (+1/0) lies 4.41 eV above the valence-band top and 1.11 eV below the conduction-band bottom. (0/−1) isn't settled, and came out 4.42 eV above the valence-band top and 1.10 eV below the conduction-band bottom.", "Not all of that study's levels are settled.", "At a charge of +2, it has 6 N at 2.24 Å and 6 B at 2.37 Å. At a charge of +1, with one unpaired electron and 44% of the atoms' spin on one B and one Mg, it has 6 B at 2.22 to 2.44 Å and 6 N at 2.25 to 2.40 Å. At a charge of 0, it has 2 B at 2.13 to 2.28 Å and 4 N at 2.16 Å, and one B atom has moved 0.7 Å away from it. At a charge of −1, with one unpaired electron and 47% of the atoms' spin on one B and one Mg, it has 4 N at 2.07 to 2.18 Å and 2 B at 2.27 to 2.32 Å, and one B atom has moved 1.0 Å away from it.", "The defect's own relaxation in HSE06 gained 0.01 eV at +2, 0.03 eV at +1, 0.14 eV at 0, 0.04 eV at −1 and 0.04 eV at −2.", "At a charge of +1 the defect can capture a hole from the valence-band top, which frees 3.88 eV. The atoms then move, by 1.7 amu^½ Å in mass-weighted distance, and give 1.16 eV to phonons, so the emission peaks at 2.72 eV. Of that relaxation, 0.15 eV is the correction for the cell's size, mostly for the ions' polarisation beyond it. The motion and its forces are only those within the cell. By the forces that set off that motion, the phonons' mean energy is 105 meV, and so the Huang–Rhys factor is 11. That makes the band 0.82 eV wide at half its height in the cold, and 0.84 eV at 300 K. The two states' parabolas cross 1.6 eV up, which is the classical barrier to capture without light. Any error in HSE06's gap passes into these energies. Stiff modes rule the phonons' mean energy, so the Huang–Rhys factor is a lower bound. This hybrid's light, as it's calculated here, wasn't checked against measurement.", "Each layer's mean position in its plane was held, since in a supercell one defect can make whole layers slide, as it couldn't in a large crystal. At a charge of −1 the defect has more electrons than its kind usually holds. The extra electrons may be trapped on the host's atoms beside it, and no run shows whether they would be lower if trapped far away.", "HSE06 often makes so wide a gap too narrow, by a few tenths of an eV or, in the widest, by over 2 eV, so levels may lie further from one edge or both than is given, and one just inside the true gap may be missed."], "on DD-RSH-CAM": ["Our DFT code then relaxed the perfect cell and seven of the defect's structures in DD-RSH-CAM, on the same lattice but without dispersion forces. The perfect cell's atoms hardly moved. The valence-band top is the perfect cell's highest level, moved by DD-RSH-CAM's step from its k-point to the true top, and the gap of 6.7 eV is DD-RSH-CAM's by our DFT code. DD-RSH-CAM's share of exact exchange falls from 100% at short range to 26% at long range, which is the inverse of the crystal's electronic permittivity, and is half way between at 0.3 Å.", "The study in r²SCAN has these doubts. A charge more negative than 0 would be unusual for this defect, and isn't counted. Whether a charge more negative than +1 is stable isn't known, since that turns on an energy that this method can't give. The hybrid started only from its structures, so a level beside a charge of −1 isn't settled here either.", "At each structure's end our DFT code searched for a lower electronic state, with the net spin free. The atoms were held in that search, so it can miss a state that is lower only once they have moved. At a charge of 0 the state that counts is that search's, with opposed moments and no net spin, and lies 0.11 eV below the state with two unpaired electrons from which the search began, which is part of its gain on relaxing.", "With r²SCAN+rVV10, VASP also relaxed the states that are stable or nearly so in a larger supercell, of 200 atoms whose images lie 12.5 Å apart, and corrected them likewise. That changed their energies by −0.01 eV at +2, −0.02 eV at +1, −0.03 eV at 0, −0.18 eV at −1 and −0.42 eV at −2. DD-RSH-CAM wasn't run in that cell, and its energies at those charges are given the same changes. Any other charge takes the change of the nearest one that was repeated.", "That puts (+2/+1) 1.73 eV and (+1/−1) 1.18 eV below HSE06's conduction-band bottom. Not all of that study's levels are settled.", "At a charge of +2, it has 6 N at 2.23 Å and 6 B at 2.37 Å. At a charge of 0, it has 2 B at 2.12 to 2.27 Å and 4 N at 2.15 Å, and one B atom has moved 0.7 Å away from it. At a charge of −1, with one unpaired electron and 48% of the atoms' spin on one B and one Mg, it has 4 N at 2.06 to 2.17 Å and 2 B at 2.25 to 2.32 Å, and one B atom has moved 1.0 Å away from it. At a charge of −2, it has 4 N at 2.10 to 2.37 Å and 2 B at 2.20 to 2.28 Å, and one B atom has moved 1.0 Å away from it.", "The defect's own relaxation in DD-RSH-CAM gained 0.03 eV at +2, 0.05 eV at +1, 0.15 eV at 0, 0.07 eV at −1 and 0.08 eV at −2.", "Of that relaxation, 0.15 eV is the correction for the cell's size, mostly for the ions' polarisation beyond it. The motion and its forces are only those within the cell. That makes the band 0.91 eV wide at half its height in the cold, and 0.92 eV at 300 K. The two states' parabolas cross 1.9 eV up, which is the classical barrier to capture without light. Any error in DD-RSH-CAM's gap passes into these energies. Stiff modes rule the phonons' mean energy, so the Huang–Rhys factor is a lower bound. This hybrid's light, as it's calculated here, wasn't checked against measurement.", "Each layer's mean position in its plane was held, since in a supercell one defect can make whole layers slide, as it couldn't in a large crystal. At a charge of −1 or −2 the defect has more electrons than its kind usually holds. The extra electrons may be trapped on the host's atoms beside it, and no run shows whether they would be lower if trapped far away."]}, "run_times": ["HSE06 single point, with a search for lower states, in our DFT code (96 atoms): 127 s on 8 vCPUs (AMD EPYC).", "HSE06 relaxation, with a search for lower states, in our DFT code, 6 runs (96 to 97 atoms): 59 to 1,492 s each on 8 vCPUs (AMD EPYC, Intel Xeon).", "HSE06 band edges of the host in our DFT code (4 atoms): 4 s on 16 vCPUs (AMD EPYC).", "HSE06 relaxation, with a search for lower states, in our DFT code, 3 runs (97 atoms): 14 to 52 s each on one H200.", "DD-RSH-CAM single point, with a search for lower states, in our DFT code (96 atoms): 214 s on 8 vCPUs (AMD EPYC).", "DD-RSH-CAM relaxation, with a search for lower states, in our DFT code, 6 runs (96 to 97 atoms): 92 to 2,385 s each on 8 vCPUs (AMD EPYC, Intel Xeon).", "DD-RSH-CAM band edges of the host in our DFT code (4 atoms): 5 s on 16 vCPUs (AMD EPYC).", "DD-RSH-CAM relaxation, with a search for lower states, in our DFT code, 3 runs (97 atoms): 18 to 28 s each on one H200.", "HSE06 single point, with a search for lower states, in our DFT code (97 atoms): 8 s on one H200.", "DD-RSH-CAM single point, with a search for lower states, in our DFT code (97 atoms): 10 s on one H200.", "HSE06 single point of a reference in our DFT code (2 atoms): 24 s on 8 vCPUs (AMD EPYC).", "r²SCAN+rVV10 single point, with a search for lower states, in our DFT code, 4 runs (96 to 97 atoms): 31 to 48 s each on 8 vCPUs (AMD EPYC).", "r²SCAN+rVV10 single point of a reference in our DFT code (2 atoms): 4 s on 8 vCPUs (AMD EPYC).", "G₀W₀ of the host in our DFT code (4 atoms): 4 s on 32 vCPUs (AMD EPYC).", "G₀W₀ of a doped supercell in our DFT code (97 atoms): 100 s on 16 vCPUs (AMD EPYC)."]}